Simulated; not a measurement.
{"formula": "FeRh4Zn2Sn", "space_group": "P4/mmm", "property": "magnetic ground state among collinear orders", "method": {"name": "r²SCAN", "program": "dft", "known_error": "On metals of V to Ni other than oxides and halides in our tests, it told rightly whether a magnet has a net moment or is an antiferromagnet in 82 of 96, made strong magnets' net moments 14% too large on average, and gave moments to 13 of 22 that have no magnetic order. Its competing phases and elements may have used one too. Put on one zero, their energies agreed within 0.13 meV per atom in nine of ten, but about one magnetic run in fifty ended in another state."}, "notes": ["The moments are spins alone, and a site's is that within a sphere whose radius is about 0.4 of its atom's shortest bond.", "The values with spin–orbit coupling rest on a further run, with no atom moved and the spins started along c. All the others leave it out.", "Moments that are too large can reverse the polarisation's sign, as they do in iron.", "r²SCAN puts the magnetic metals Cr, Fe and Co too low in energy beside many of their compounds, so one that has been made can seem unstable, most of all where that element is among its competing phases.", "In our tests r²SCAN made most magnetic metals' net moments too large, a few by over half. A weak moment can be several times too large, and even a large one may not be real."], "caution": "Some of these results are doubtful; see the notes after them.", "values": {"magnetic_order": "ferromagnetic", "kind_of_order_is_decided_in_this_method": true, "net_moment_μB_per_formula_unit": 4.56, "magnetisation_T": 0.47, "site_moments_μB": {"Fe": 3.48, "Rh": 0.33}, "spin_polarisation_at_fermi_level_percent": -18, "with_spin_orbit": {"sizes_of_spin_moments_μB": {"Fe": 3.48, "Rh": 0.33}, "net_spin_moment_μB_per_formula_unit": 4.59}, "without_it_on_the_same_k_points": {"sizes_of_spin_moments_μB": {"Fe": 3.49, "Rh": 0.33}, "net_spin_moment_μB_per_formula_unit": 4.6}, "list_of_orders": [{"order": "parallel spins", "energy_meV_per_magnetic_atom": 0}, {"order": "spins opposed in none of the Fe–Fe pairs at 4.30 Å and 1/6 at 6.08 Å", "energy_meV_per_magnetic_atom": 18.4}, {"order": "spins opposed in none of the Fe–Fe pairs at 4.30 Å and 1/3 at 6.08 Å", "energy_meV_per_magnetic_atom": 31}, {"order": "spins opposed in all of the Fe–Fe pairs at 4.30 Å and none at 6.08 Å", "energy_meV_per_magnetic_atom": 113}]}, "structure": {"cell": {"a": 4.3, "c": 6.093}, "sites": [["Fe", "1a", 0, 0, 0], ["Rh", "4i", 0, 0.5, 0.2427], ["Zn", "1b", 0, 0, 0.5], ["Zn", "1c", 0.5, 0.5, 0], ["Sn", "1d", 0.5, 0.5, 0.5]], "relaxed_in": "r²SCAN", "starting_structure": "a calculated one from the Open Quantum Materials Database"}, "ground_state": {"method": "r²SCAN", "program": "dft", "energy_above_hull_meV_per_atom": 8}, "notes_on_the_results": {"notes": ["By their coarse meshes of k-points, the list's energies can be several meV off.", "The polarisation is averaged over about 0.1 eV, and is negative since it favours the minority spin.", "This is the lowest state found from nine collinear starts. The list's distances and energies, per Fe, are from rougher runs with fewer k-points, on the structure relaxed from parallel spins. With the full k-points, and relaxed only where that promised a gain, the best other state of short period lies 54 meV per Fe higher. An order that turns over less often, as with two layers up and two down, lies closer to parallel spins, at +33 meV per Fe with the full k-points, but isn't counted as the best other state. The list leaves out further states, from +129 up."]}}